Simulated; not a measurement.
{"formula": "Al8SbAs7", "space_group": "F-43m", "property": "point defect", "of": {"defect": "interstitial Sb"}, "method": {"name": "r²SCAN supercell at one k-point, searched from several starting structures in PBEsol, corrected for its size, and set against HSE06's band edges, with the energies of the states that are stable or nearly so from a larger supercell of 128 atoms", "program": "VASP 6.6.1, with our DFT code for the band edges and the permittivity, and pydefect 0.10.1 for the correction", "known_error": "This sort of defect wasn't checked systematically, but donors' levels deeper than 0.1 eV were 0.4 eV from measured ones on average, and anion vacancies' 0.6 eV; formation energies were 0.5 eV off for Schottky and Frenkel pairs, nearly all in halides, and a like calculation of neutral oxygen vacancies was 0.8 eV off; those tests had no larger supercell."}, "notes": ["The remaining notes are on the crystal's structure and ground state.", "The gap in r²SCAN is typically 20 to 30% too narrow, by our tests.", "With spin–orbit coupling a gap in r²SCAN is usually too narrow, so it needn't be nearer the real one than the gap without."], "caution": "Some of these results are doubtful; see the notes after them.", "values": {"host_band_gap_eV": 1.65, "stable_charges": null, "transition_levels": [{"charges": "+3/+1", "above_valence_band_eV": 0.15, "below_conduction_band_eV": 1.5}, {"charges": "+1/0", "above_valence_band_eV": null, "below_conduction_band_eV": null}, {"charges": "0/-1", "above_valence_band_eV": null, "below_conduction_band_eV": null}], "formation_energy_with_fermi_level_at_valence_band_top_eV": {"+3": 2.85, "+2": 3.21, "+1": 3.14, "0": null, "-1": 5.63}, "formation_energy_with_fermi_level_in_mid_gap_eV": null, "growth_for_these_energies": {"favours_the_defect": "most", "chemical_potentials_from_elements_at_0_K_eV": {"Sb": 0.0}, "in_equilibrium_with": ["the phases into which the crystal would decompose, in its place", "elemental Sb"]}, "opposite_growth": {"chemical_potentials_from_elements_at_0_K_eV": {"Sb": -0.54}, "in_equilibrium_with": ["the phases into which the crystal would decompose, in its place", "elemental Al", "solid AlAs from the Materials Project"], "adds_to_formation_energy_eV": 0.54}, "unpaired_electrons": {"+3": 0, "+1": 0, "0": 1, "-1": 0}}, "structure": {"cell": {"a": 11.485}, "sites": [["Al", "16e", 0.13, 0.13, 0.13], ["Al", "16e", 0.6246, 0.6246, 0.6246], ["Sb", "4a", 0, 0, 0], ["As", "4b", 0.5, 0.5, 0.5], ["As", "24g", 0.5004, 0.25, 0.25]], "relaxed_in": "r²SCAN", "starting_structure": "an ordered model of a disordered alloy, made by putting other elements into a structure from the Materials Project or the Crystallography Open Database and relaxing it with the learned potential PET-OMat"}, "ground_state": {"method": "r²SCAN", "program": "our DFT code", "energy_above_hull_meV_per_atom": 20, "magnetic_order": "none"}, "notes_on_the_results": {"notes": ["Charges from +3 to −3 were calculated, in a supercell of 64 atoms whose images lie 11.5 Å apart. There, at one mean-value k-point, away from Γ, VASP relaxed 66 defect structures with PBEsol, and then, with r²SCAN, the best at each charge that the defect held. A relaxation stops, often at its first step in the second functional, once it is predicted to gain under 4 meV more in the first or 8 meV in the second, and that gain is counted. One that runs out of steps may have up to 50 meV left. The size correction (after Kumagai and Oba) uses a static permittivity of 10.5.", "Aligned by the mean electrostatic potential, HSE06's valence-band top lies 0.23 eV below r²SCAN's, and its conduction-band bottom 0.05 eV above r²SCAN's, whose gap is 1.37 eV with the supercell's settings. These values leave out spin–orbit coupling, which narrows the ground state's gap by 0.12 eV. Unless it is said below, a deep level stays put while those edges move, so its depth changes by that edge's shift.", "With r²SCAN, VASP also relaxed the states that are stable or nearly so in a larger supercell, of 128 atoms whose images lie 16.2 Å apart, and corrected them likewise. That changed their energies by −0.05 eV at +3, −0.03 eV at +2, 0.00 eV at +1, +0.17 eV at 0, +0.10 eV at 0 with the electron trapped and +0.21 eV at −1. The results include those changes, while the structures, the relaxation that follows a capture and any other state's energy are the first cell's. Counting from the valence-band top, the first cell alone gave (+3/+1) at 0.12 eV; (+1/0) at 0.94 eV; (0/−1) unsettled at 1.34 eV. Not all of that is settled.", "The level (+3/+1) takes more than one electron at once (negative U), and there the charge +2 lies 0.22 eV higher. The charges' crossing (+1/−1) lies 1.24 eV above the valence-band top.", "At a charge of −1, it has 3 Al at 2.47 to 2.70 Å and 2 As at 2.61 to 2.99 Å, and one As atom has moved 1.4 Å away from it. At a charge of +1, it has 4 Al at 2.63 to 2.85 Å and 1 As at 2.77 Å, and one As atom has moved 2.7 Å away from it. At a charge of +3, it has 4 Al at 2.74 to 2.80 Å, 5 As at 2.88 to 3.08 Å and 1 Sb at 2.89 Å. At a charge of 0 the defect has the localised electron. 42% of its orbital is on one As, with 11% on one Sb and 9% on another As nearby. The first As's 2 bonds to Al, of 2.34 to 2.81 Å, shorten by between 0.03 and 0.12 Å. The As moves 0.35 Å relative to those neighbours.", "These energies put the crystal 20 meV per atom above its competing phases of other formulas, which is within the functional's error, so it is taken as level with them, which narrows the chemical potentials' range or fixes them.", "The following capture's numbers are only for information, and aren't settled, since the energy of one of its two charges isn't. At a charge of 0 the defect can capture a hole from the valence-band top, which frees 1.04 eV. The atoms then move, by 5.3 amu^½ Å in mass-weighted distance, and give 0.39 eV to phonons, so the emission peaks at 0.65 eV. Of that relaxation, 0.04 eV is the correction for the cell's size, mostly for the ions' polarisation beyond it. The motion and its forces are only those within the cell. By the forces that set off that motion, the phonons' mean energy is 21 meV, and so the Huang–Rhys factor is 18. That makes the band 0.21 eV wide at half its height in the cold, and 0.34 eV at 300 K. The two states' parabolas cross 0.27 eV up, which is the classical barrier to capture without light. Any error in HSE06's gap passes into these energies.", "That near the valence-band top, and at so high a charge, (+3/+1) may not lie in the gap at all, given the error of the correction for the cell's size.", "At a charge of 0 the electron is loosely trapped. In our tests such ones came out up to 1.1 eV deeper than in HSE06, so that charge's energy and levels aren't settled. That charge may be the lowest in mid-gap, so the energy there isn't settled.", "These numbers aren't settled, and are only for information. The charges that came out stable are +3, +1, 0 and −1. With the Fermi level at the valence-band top, the formation energy came out at 4.18 eV at a charge of 0. A localised carrier's energy is from an orbital of the distorted cell without it, and moves with its band edge from r²SCAN to HSE06. Counted from the valence-band top, the runs put the level (+1/0) at 1.04 eV and the level (0/−1) at 1.45 eV. In mid-gap the formation energy came out at 3.97 eV.", "The size correction reaches 2.0 eV in the first supercell, so the energy at a charge of +3 is less sure. The level (+3/+1) lies inside r²SCAN's own valence band, and would leave the gap if it moved with that edge to HSE06's. Only its likeliest places were calculated, so a lower one may have been missed. At a charge of +1 it has pushed one As so far that it may have taken that atom's site, and left that atom as the interstitial. The two may then cost less apart. Only the nearest neighbours are listed, so longer bonds may be left out."]}, "run_times": {"this_property": ["Our DFT code, r²SCAN single point (16 atoms, 3×3×3 k-mesh): 7 s on 4 vCPUs (AMD EPYC).", "Our DFT code, HSE06 single point (16 atoms, 4×4×4 k-mesh): 30 s on 16 vCPUs (AMD EPYC).", "Our DFT code, r²SCAN single point with band energies (16 atoms, 4×4×4 k-mesh, bands at 4 k-points): 11 s on 4 vCPUs (AMD EPYC).", "Our DFT code, r²SCAN DFPT Γ-point phonons, permittivity and Born charges with their ground state (16 atoms, 4×4×4 k-mesh, 4×4×4 k-mesh for the density and further k-points of its own for the field's response): 36 s on 16 vCPUs (AMD EPYC).", "pydefect, finite-size charge corrections, 79 runs: 2 to 4 s each on 4 vCPUs, summing to 2.9 min.", "Its runs, timed or not, include those on the perfect crystal, and any on an element, but not those behind its hull of competing phases."]}}